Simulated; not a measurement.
{"formula": "Sn(PF6)F", "space_group": "P1", "property": "point defect", "of": {"defect": "F vacancy", "site": ["F", "1a", 0.5396, 0.9243, 0.868]}, "method": {"name": "DD-RSH-CAM supercell at one k-point, with the atoms held where r²SCAN+rVV10 left them after a search in PBEsol, and corrected for its size", "program": "VASP 6.6.1, with our DFT code for the band gap and the permittivities, and pydefect 0.10.1 for the correction", "known_error": "Seven anion vacancies' levels were 0.2 eV from measured ones on average."}, "notes": ["Only the nearest neighbours are listed, so longer bonds may be left out.", "In our tests on seven alkali halides, DD-RSH-CAM's gap was within 0.45 eV of the measured one in five, and 0.8 and 1.3 eV too wide in the two fluorides. So this gap may be too wide, and levels may lie nearer one edge or both than is given.", "The remaining notes are on the crystal's structure and ground state.", "The gap of a halide in r²SCAN+rVV10 is typically 25 to 35% too narrow, by our tests."], "caution": "Some of these results are doubtful; see the notes after them.", "values": {"host_band_gap_eV": 8.4, "stable_charges": [1, -1], "further_charges_may_be_stable": true, "transition_levels": [{"charges": "+1/-1", "above_valence_band_eV": 5.33, "below_conduction_band_eV": 3.07}]}, "structure": {"cell": {"a": 4.697, "b": 6.998, "c": 7.218, "alpha": 105.32, "beta": 103.42, "gamma": 90.5}, "sites": [["Sn", "1a", 0, 0, 0], ["Sn", "1a", 0.3491, 0.6933, 0.597], ["P", "1a", 0.5954, 0.5394, 0.0864], ["P", "1a", 0.887, 0.158, 0.5167], ["F", "1a", 0.0279, 0.9495, 0.4279], ["F", "1a", 0.0847, 0.1621, 0.7375], ["F", "1a", 0.1533, 0.2774, 0.4795], ["F", "1a", 0.3365, 0.4197, 0.1269], ["F", "1a", 0.3923, 0.5331, 0.8649], ["F", "1a", 0.4656, 0.7466, 0.1751], ["F", "1a", 0.5396, 0.9243, 0.868], ["F", "1a", 0.627, 0.0338, 0.5547], ["F", "1a", 0.6955, 0.1438, 0.2962], ["F", "1a", 0.7233, 0.3342, 0.9894], ["F", "1a", 0.7583, 0.3624, 0.6064], ["F", "1a", 0.8007, 0.5497, 0.301], ["F", "1a", 0.8573, 0.6612, 0.0399], ["F", "1a", 0.986, 0.7701, 0.7274]], "relaxed_in": "r²SCAN+rVV10", "starting_structure": "a guess, made by putting other elements into another crystal's structure, and relaxing or resizing it with learned potentials"}, "ground_state": {"method": "r²SCAN+rVV10", "program": "our DFT code", "energy_above_hull_meV_per_atom": 0, "magnetic_order": "none"}, "notes_on_the_results": {"notes": ["Charges from +1 to −3 were calculated, in a supercell of 90 atoms whose images lie 10.4 Å apart. There, at one mean-value k-point, away from Γ, VASP relaxed 16 defect structures with PBEsol, and then, with r²SCAN+rVV10, the best at each charge that the defect held. A relaxation stops, often at its first step in the second functional, once it is predicted to gain under 4 meV more in the first or 8 meV in the second, and that gain is counted. One that runs out of steps may have up to 50 meV left. The size correction (after Kumagai and Oba) uses a static permittivity of 10.9 to 17.9 by axis. Of three sites it is on the one that is lowest at a charge of +1, by 0.63 and 0.63 eV in PBEsol. Its other charges were started only there, and on another site its levels may differ. Of the 14 sites that F has, only three were calculated.", "VASP then ran DD-RSH-CAM on five of the defect's structures and on the perfect cell, with the atoms held. Those are the states that were stable in r²SCAN or might become so, and the hybrid hasn't tested any other charge. The valence-band top is the perfect cell's highest level, moved by r²SCAN's step from its k-point to the true top, and the gap of 8.4 eV is DD-RSH-CAM's by our DFT code. These values leave out spin–orbit coupling, which narrows the ground state's gap by 0.05 eV. DD-RSH-CAM's share of exact exchange falls from 100% at short range to 40% at long range, which is the inverse of the crystal's electronic permittivity, and is half way between at 0.3 Å.", "The study in r²SCAN has these doubts. A charge more negative than −1 would be unusual for this defect, and isn't counted. Whether a charge more negative than −1 is stable isn't known, since that turns on an energy that this method can't give. The hybrid ran only on its structures, so a level beside a charge of −2 isn't settled here either.", "As the Fermi level rises through the gap, the defect's charge seems to go from +1 to −1, then −2, then −3. (+1/−1) lies 5.33 eV above the valence-band top and 3.07 eV below the conduction-band bottom. It takes more than one electron at once, but there the charge 0 lies 0.09 eV higher, so near that a negative U isn't shown. (−1/−2) isn't settled, and came out 6.63 eV above the valence-band top and 1.77 eV below the conduction-band bottom. (−2/−3) isn't settled, and came out 6.95 eV above the valence-band top and 1.45 eV below the conduction-band bottom.", "Counting from the valence-band top, the study from r²SCAN+rVV10's energies, in HSE06's gap of 6.2 eV, has (+1/−1) at 4.05 eV; (−1/−2) at 5.41 eV; (−2/−3) at 5.64 eV. That puts (+1/−1) 2.19 eV, (−1/−2) 0.84 eV and (−2/−3) 0.61 eV below HSE06's conduction-band bottom. Not all of that study's levels are settled.", "At a charge of +1, its 2 nearest Sn (at first 2.15 to 2.18 Å away) move by 0.4 to 0.7 Å outwards. At a charge of −1, its 2 nearest Sn (at first 2.15 to 2.18 Å away) move by 0.2 to 0.4 Å inwards. At a charge of −2, with one unpaired electron and 81% of the atoms' spin on three Sn, its 2 nearest Sn (at first 2.15 to 2.18 Å away) move by 0.2 to 0.5 Å inwards. At a charge of −3, one Sn atom nearby moves 1.1 Å towards the site, and then has 3 F at 2.32 to 2.80 Å, while one other Sn atom moves 0.8 Å towards the site.", "At a charge of −2 or −3 the defect has more electrons than its kind usually holds. The extra electrons may be trapped on the host's atoms beside it, and no run shows whether they would be lower if trapped far away."]}, "run_times": {"this_property": ["Our DFT code, r²SCAN DFPT permittivity and Born charges with their ground state (18 atoms, 45 k-points, further k-points of its own for the field's response): 22 s on 16 vCPUs (AMD EPYC).", "Our DFT code, RPA@r²SCAN dielectric matrix at one q-point with its ground state (18 atoms, 2 k-points, 926 empty bands, 150 eV screening cutoff): 21 s on 16 vCPUs (Intel Xeon).", "Our DFT code, DD-RSH-CAM single point (18 atoms, 36 k-points): 1.9 min on 16 vCPUs (Intel Xeon).", "Our DFT code, DD-RSH-CAM's screened stand-in single point with band energies (18 atoms, 36 k-points, bands at 2 k-points): 68 s on 16 vCPUs (AMD EPYC).", "Our DFT code, r²SCAN single point (18 atoms, 45 k-points): 16 s on 4 vCPUs (AMD EPYC).", "Our DFT code, r²SCAN single point (18 atoms, 200 k-points): 14 s on 16 vCPUs (AMD EPYC).", "Our DFT code, r²SCAN single point with band energies, 3 runs (18 atoms, 45 k-points): from 6 s (bands at 30 k-points) to 20 s (bands at 170 k-points) on 16 vCPUs, summing to 37 s.", "Our DFT code, HSE06 single point with band energies (18 atoms, 36 k-points, bands at 2 k-points): 2.1 min on 16 vCPUs (Intel Xeon).", "Our DFT code, r²SCAN single point with band energies (18 atoms, 96 k-points, bands at 4 k-points): 6 s on 16 vCPUs (AMD EPYC).", "Our DFT code, r²SCAN DFPT Γ-point phonons, permittivity and Born charges with their ground state (18 atoms, 45 k-points, further k-points of its own for the field's response): 96 s on 16 vCPUs (Intel Xeon).", "pydefect, finite-size charge corrections, 21 runs: 1 to 4 s each on 4 vCPUs, summing to 53 s.", "Its runs, timed or not, include those on the perfect crystal, and the semilocal search for the defect's structures."]}}